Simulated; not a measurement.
{"formula": "Hg2Cd2ZnTe5", "space_group": "I-4m2", "property": "piezoelectric response", "method": {"name": "r²SCAN+rVV10, from the Berry phases and stresses of strained cells, the Born charges and the vibrations at Γ, at 0 K, with the response to a field in r²SCAN", "program": "dft", "known_error": "In our tests of r²SCAN on three crystals like wurtzite, d₃₃ was 2 to 20% from the measured one, and a soft crystal's coefficients, or those whose electrons' and atoms' parts largely cancel, can be much further off."}, "notes": ["The coefficients are the independent ones of one domain, in Voigt's notation, with x along a and y in the plane of a and b. e is for a held strain, and d for a free crystal.", "The remaining notes are on the crystal's structure and ground state.", "The ground state's two gaps alone don't show whether spin–orbit coupling has inverted the bands.", "With spin–orbit coupling a gap in r²SCAN+rVV10 is usually too narrow, unless the bands are inverted, so it needn't be nearer the real one than the gap without."], "caution": "Some of these results are doubtful; see the notes after them.", "structure": {"cell": {"a": 4.536, "c": 32.356}, "sites": [["Hg", "4e", 0, 0, 0.1985], ["Cd", "4e", 0, 0, 0.4046], ["Zn", "2a", 0, 0, 0], ["Te", "2c", 0, 0.5, 0.25], ["Te", "4f", 0, 0.5, 0.0438], ["Te", "4f", 0, 0.5, 0.6467]], "relaxed_in": "r²SCAN+rVV10", "starting_structure": "a calculated one, made by putting other elements into a structure from the Materials Project or the Crystallography Open Database and relaxing it with the learned potential PET-OMat"}, "values": {"largest_longitudinal_e_C_per_m2": 0.08, "largest_longitudinal_d_pC_per_N": 1.8, "largest_shear_d_pC_per_N": 3.2, "size_of_hydrostatic_d_pC_per_N": 0.0, "largest_longitudinal_g_mV_m_per_N": 14.1, "largest_thickness_coupling_k2_percent": 0.1, "largest_shear_thickness_coupling_k2_percent": 0.2, "largest_clamped_film_e31f_C_per_m2": 0.07, "largest_harvesting_figure_GPa": 0.0, "e_C_per_m2": {"e15": -0.07, "e31": -0.07}, "d_pC_per_N": {"d15": -3.2, "d31": -1.6}, "elastic_constants_GPa": {"C11": 68.8, "C12": 25.9, "C13": 39.0, "C33": 57.5, "C44": 20.9, "C66": 8.9}}, "ground_state": {"method": "r²SCAN+rVV10", "program": "dft", "energy_above_hull_meV_per_atom": 11, "magnetic_order": "none"}, "notes_on_the_results": {"notes": ["The longitudinal e is largest in size along (x, y, z) = (0.82, 0.00, 0.58), at −0.08 C/m². Of that, +0.87 comes from the electrons with the atoms held, and −0.95 from the atoms' shifts.", "A plate's most nearly longitudinal thickness vibration has a coupling k² of up to 0.1%, with the plate's normal along (x, y, z) = (0.81, 0.00, 0.59). Along it, the static permittivity with the cell held is 14.7, and the stiffness against stretching is 73 GPa. A shear thickness vibration's k² is up to 0.2%, with the normal along (x, y, z) = (0.49, 0.49, 0.72). Its motion is along (x, y, z) = (0.71, −0.71, 0.00), with an e of 0.07 C/m² in size and a stiffness at zero field of 21.2 GPa. The static permittivity along that normal is 14.4.", "In a film that its substrate holds in the plane, the transverse coefficient e₃₁,f, which is the charge on its faces for a stretch in the plane, is up to 0.07 C/m² in size, with the film's normal along (x, y, z) = (0.82, 0.00, 0.57). With that normal, e₃₁,f is +0.07 C/m² for any stretch in the plane. Of the +0.07, −0.82 comes from the electrons with the atoms held, and +0.89 from the atoms' shifts, to which the vibration at 115 cm⁻¹ (68% Te and 31% Hg, by kinetic energy) gives +0.45. The harvesting figure e₃₁,f²/ε is under 0.1 GPa.", "In size, the largest longitudinal d is 1.8 pC/N, along (x, y, z) = (0.82, 0.00, 0.58). The largest voltage coefficient g of a plate with electrodes on its faces, which is d over the free crystal's permittivity, both along its normal, is 14.1 mV m/N, along (x, y, z) = (0.80, 0.00, 0.59). The largest shear coefficient of any cut is 3.2 pC/N in size, with the field along a, and the shear in a plane that contains the field. The crystal isn't polar, so an equal pressure on all sides gives no polarisation.", "No total e here reaches 0.1 C/m², and two programs' values can differ by 0.02 C/m², so e and the figures that follow from it are rough.", "The lowest vibration at Γ, at 14 cm⁻¹, is too near zero to tell whether the crystal would distort.", "Spin–orbit coupling more than halves the gap in r²SCAN+rVV10, so these values, which leave it out, may be far off.", "The remaining notes are on the crystal's structure and ground state.", "In r²SCAN+rVV10, a gap as narrow as this crystal's is often half the real one, or less."]}, "run_times": {"this_property": ["r²SCAN+rVV10 finite-difference Γ-point phonons with their ground state (10 atoms, 128 k-points): 2.4 min on 16 vCPUs (AMD EPYC).", "r²SCAN DFPT permittivity and Born charges with their ground state (10 atoms, 128 k-points, further k-points of its own for the field's response): 52 s on 16 vCPUs (AMD EPYC).", "r²SCAN+rVV10 single point with Berry-phase polarisation, 5 runs (10 atoms, 10×10×10 k-mesh): 2.6 to 6.2 min each on 16 vCPUs, summing to 21 min.", "Together these used 6.4 vCPU-hours."]}}